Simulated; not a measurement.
{"formula": "Sr2NiAgAs2", "space_group": "P-6m2", "property": "orbital make-up of the electronic states", "method": {"name": "r²SCAN, with Löwdin's projections of the states", "program": "our DFT code", "known_error": "In our tests on 61 crystals, our DFT code and VASP agreed within 0.05 eV on a centre and 1 point on a share nine times in ten, but another choice of orbitals often changes a share by 10 to 60% of itself, and typically moves a centre by 0.1 eV, or by 0.3 for an early metal's d and 0.7 for a metal's p."}, "notes": ["Our DFT code projects the states on free atoms' orbitals, made orthogonal by Löwdin's method, and our own script averages over energy, so counts and shares are approximate.", "A shell's centre is the mean energy of the middle 80% of its filled states, over all its element's atoms, and its marks are the means around their 10% and 90% points. Its count includes its share of the bonds, so a formally empty shell has one too.", "Energies are from the Fermi level, and states are counted down to −12 eV, or −17 for As 4s and As 4p. A shell may have gaps between its marks, so its centre is a mean and needn't be a level. Weight in a distant band can pull a mark far out, and the centre too.", "Densities of states are of both spins, and are converged to about 5%, except beside narrow peaks and in dips. Those at the Fermi level are averaged over about 0.1 eV, so beside a steep edge they take in its tail.", "The rest of the states lies in shells that aren't named, such as most elements' outer s, or in no orbital, as between the atoms. Most metals' empty p shells aren't projected on, so their neighbours' counts and shares take in part of that weight.", "The empty d shell of Sr is projected on for the shares, and not for the counts.", "The d shell of Sr is wide enough to take in part of the neighbours' states, so its weight at the Fermi level can be too high."], "caution": "The crystal's structure or ground state is in some doubt; see the notes after the results.", "structure": {"cell": {"a": 4.303, "c": 8.752}, "sites": [["Sr", "2g", 0, 0, 0.2401], ["Ni", "1c", "1/3", "2/3", 0], ["Ag", "1f", "2/3", "1/3", 0.5], ["As", "1d", "1/3", "2/3", 0.5], ["As", "1e", "2/3", "1/3", 0]], "relaxed_in": "r²SCAN", "starting_structure": "a calculated one from the Open Quantum Materials Database"}, "values": {"filled_shells": {"Ni 3d": {"electrons_per_atom": 9.0, "centre_eV": -1.01, "lower_mark_eV": -2.4, "upper_mark_eV": -0.3}, "Ag 4d": {"electrons_per_atom": 9.8, "centre_eV": -5.33, "lower_mark_eV": -6.0, "upper_mark_eV": -4.0}, "As 4s": {"electrons_per_atom": 1.7, "centre_eV": -10.86, "lower_mark_eV": -11.3, "upper_mark_eV": -7.8}, "As 4p": {"electrons_per_atom": 4.5, "centre_eV": -2.55, "lower_mark_eV": -5.0, "upper_mark_eV": -0.7}}, "states_at_the_fermi_level_per_eV_per_atom": 0.51, "mean_states_per_eV_per_atom_in_ranges_from_the_fermi_level": {"−1.5 to 0 eV": 1.2, "−0.3 to 0 eV": 0.73, "0 to 0.3 eV": 0.3, "0 to 1.5 eV": 0.22}, "shares_at_the_fermi_level_percent": {"Ni 3d": 55, "As 4p": 26, "Sr 4d": 11, "Ag 4d": 2, "As 4s": 1, "the rest": 5}, "states_at_the_fermi_level_per_eV_per_atom_of_its_element": {"Sr 4d": 0.17, "Ni 3d": 1.69, "Ag 4d": 0.067, "As 4s": 0.01, "As 4p": 0.4}}, "ground_state": {"method": "r²SCAN", "program": "our DFT code", "energy_above_hull_meV_per_atom": 68, "magnetic_order": "ferromagnetic", "kind_of_order_is_decided_in_this_method": false}, "notes_on_the_results": {"notes": ["Within 1.5 eV of the Fermi level the density of states, per eV and atom and averaged over about 0.1 eV, is highest (2.24) at −0.85 eV. It stays above half of that from −1.28 to −0.63 eV. Within 1.5 eV of the Fermi level it is lowest (0.070) at +0.85 eV.", "The remaining notes are on the crystal's structure and ground state.", "The magnetic order is undecided, since the lowest states are too close to rank with confidence. DFT often gives a metal weak moments that the real one lacks, so this one's may not be real."]}, "run_times": {"this_property": ["Our DFT code, r²SCAN single point with density of states, 4 runs (6 atoms, 2,592-point k-mesh for the density of states, spin-polarised): from 37 s (400 k-points) to 77 s (1,176 k-points) on 16 vCPUs (AMD EPYC), summing to 3.8 min.", "Of these, the runs added for the analysis of the shells (methods run: r²SCAN) used 30 vCPU-minutes.", "Of these, the runs added for the analysis of the Fermi level (methods run: r²SCAN) used 30 vCPU-minutes.", "A calculation may also rest on runs that weren't added for it."]}}